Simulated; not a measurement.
{"formula": "Nd2MoC2", "space_group": "P4_2/mnm", "property": "plasma frequency and Fermi velocity", "method": {"name": "r²SCAN", "program": "Our DFT code and BoltzTraP2 26.3.1", "known_error": "In our tests on 28 metals, its plasma frequencies missed the measured ones by 13% in the median and were mostly too high, most of all in the magnets Fe and FeSn, at 1.7 and 2.6 times the measured."}, "notes": ["BoltzTraP2 interpolated the bands from 999 irreducible k-points. The sums over the Fermi surface are at 300 K, without spin–orbit coupling. The plasma frequency is Drude's, unscreened. All electrons are taken to have one mean free path λ, which isn't calculated. Correlations that make electrons heavier are left out.", "The remaining notes are on the crystal's structure and ground state.", "Nd is calculated as trivalent, with its 4f electrons held in the core, so their moment and levels are left out. Its PAW file is pslibrary's, regenerated with an added f projector that was set by agreement with VASP."], "structure": {"cell": {"a": 5.831, "c": 10.368}, "sites": [["Nd", "8j", 0.1974, 0.1974, 0.3445], ["Mo", "4f", 0.1755, 0.1755, 0], ["C", "4c", 0, 0.5, 0], ["C", "4e", 0, 0, 0.1431]], "relaxed_in": "r²SCAN", "starting_structure": "a calculated one from the Materials Project"}, "values": {"plasma_frequency_eV": 1.99, "rms_fermi_velocity_1e5_m_per_s": 2.42, "resistivity_times_mean_free_path_1e-16_ohm_m2": 33.7, "lowest_plasma_frequency_eV": 1.22, "highest_plasma_frequency_eV": 2.28, "resistivity_times_mean_free_path_along_best_axis_1e-16_ohm_m2": 26.8, "resistivity_times_mean_free_path_along_worst_axis_1e-16_ohm_m2": 69.5}, "ground_state": {"method": "r²SCAN", "program": "our DFT code", "energy_above_hull_meV_per_atom": 0, "magnetic_order_without_4f_moments": "none"}, "notes_on_the_results": {"notes": ["The plasma frequency is 2.28 eV in the ab plane and 1.22 along c, with a root mean square of 1.99. On their own k-mesh, these sums have 0.46 states per eV and atom at the Fermi level.", "The resistivity times λ is 26.8 × 10⁻¹⁶ Ω m² in the ab plane and 69.5 along c, with a harmonic mean of 33.7."]}, "run_times": {"this_property": ["Our DFT code, r²SCAN single point with band energies, 9 runs (20 atoms, 128 k-points): from 10 s (bands at 30 k-points) to 80 s (bands at 999 k-points) on 16 vCPUs (AMD EPYC), summing to 5.1 min.", "BoltzTraP2, band interpolation and Boltzmann transport, 5 runs (20 atoms): from 3 s (7 bands, 30 irreducible k-points) to 10 s (8 bands, 999 irreducible k-points) on 4 vCPUs (AMD EPYC), summing to 24 s.", "Together these used 84 vCPU-minutes."]}}